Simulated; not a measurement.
{"formula": "NdYbSe3", "space_group": "Cmcm", "property": "dielectric response", "method": {"name": "PBEsol+U (U = 5.4 eV on Yb) perturbation theory, at 0 K", "program": "our DFT code", "known_error": "In our tests of PBEsol on magnetic insulators, nearly all with a U, the electronic permittivity was typically 17% above the measured one (17 crystals, whose mean errors ran from 5 to 40%), and the static one typically 15% off, mostly too high, and at worst by about 43% (19, many measured at room temperature)."}, "notes": ["HSE06, or a U, can also open a gap in a crystal that is really a metal, and an insulator's response then doesn't apply to it.", "The values leave out spin–orbit coupling.", "The remaining notes are on the crystal's structure and ground state.", "One compound that might be among its lowest competing phases, Nd₄Yb₁₁Se₂₂ (structure by analogy, space group C2/m, with 37 atoms in its primitive cell), went uncalculated, so the energy above the hull may be too low.", "Nd is calculated as trivalent, with its 4f electrons held in the core, so their moment and levels are left out. Its PAW file is pslibrary's, regenerated with an added f projector that was set by agreement with VASP.", "r²SCAN binds trivalent Yb too weakly, by about 0.6 eV for each Yb atom beyond its usual error, and divalent YbCl₂ by 0.4, in our tests against measurement. It also puts Yb's filled 4f levels too high, which narrows the gap of a compound of divalent Yb or closes it.", "r²SCAN+rVV10 can give a metal moments that are too large, or that the real one lacks, and can choose the wrong order."], "caution": "The crystal's structure or ground state is in some doubt; see the notes after the results.", "structure": {"cell": {"a": 4.029, "b": 13.077, "c": 9.916}, "sites": [["Nd", "4c", 0, 0.2517, 0.25], ["Yb", "4a", 0, 0, 0], ["Se", "4c", 0, 0.9129, 0.25], ["Se", "8f", 0, 0.355, 0.5657]], "relaxed_in": "r²SCAN+rVV10", "starting_structure": "a measured one from the Crystallography Open Database"}, "values": {"static_permittivity": null, "electronic_permittivity": null, "ionic_permittivity": null, "refractive_index": null, "principal_refractive_indices": null, "birefringence": null, "reflectance_below_the_gap": null, "electronic_polarisability_Å3_per_formula_unit": null, "static_permittivity_tensor": null, "electronic_permittivity_tensor": null, "born_charges_e": null, "infrared_active_frequencies_cm-1": null, "permittivity_that_each_adds": null, "other_optical_frequencies_cm-1": null, "highest_polar_longitudinal_frequency_cm-1": null}, "ground_state": {"method": "r²SCAN+rVV10", "program": "our DFT code", "energy_above_hull_meV_per_atom": 35, "magnetic_order_without_the_4f_moments_of_Nd": "antiferromagnetic"}, "notes_on_the_results": {"notes": ["No permittivity is given. In r²SCAN+rVV10 the gap is under 0.3 eV, so the crystal was relaxed again in PBEsol+U, with a U of 5.4 eV on Yb. These results are for that crystal, and the structure that is given is the one from which it began. The new cell is 1.6% smaller. In PBEsol+U the crystal has no gap, so it screens a steady field completely.", "The crystal has no gap in r²SCAN+rVV10, and a separate run found one of 1.06 eV in HSE06.", "The remaining notes are on the crystal's structure and ground state.", "With an open 4f shell on Yb, the crystal may really have a gap: in our tests r²SCAN left none in NaYbS₂, to which HSE06 gave 2.2 eV."]}, "run_times": {"this_property": ["Our DFT code, PBEsol+U single point, 4 runs (20 atoms, spin-polarised): from 42 s (12 k-points, light settings) to 89 s (20 k-points) on 4 vCPUs (AMD EPYC), summing to 4.4 min.", "Our DFT code, PBEsol+U single point, 3 runs (20 atoms, spin-polarised): from 2.2 min to 3.1 min (both of those: 20 k-points) on 16 vCPUs (AMD EPYC), summing to 7.8 min.", "Our DFT code, PBEsol+U search for the lowest filling of the orbitals, 2 runs (20 atoms, 6 k-points, spin-polarised, light settings): 47 s to 8.8 min each on 4 vCPUs (AMD EPYC).", "Our DFT code, PBEsol+U relaxation (20 atoms, 90 k-points, spin-polarised, 6 steps): 6.0 min on 16 vCPUs (AMD EPYC).", "Our DFT code, PBEsol+U single point with band energies (20 atoms, 180 k-points, bands at 150 k-points, spin-polarised): 5.4 min on 16 vCPUs (Intel Xeon).", "Together these used 6.0 vCPU-hours."]}}